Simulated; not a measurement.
{"film": "amorphous In–Ga–Zn oxide (In:Ga:Zn = 1:3:2)", "defect": "an oxygen vacancy", "method": "Plane-wave PAW DFT in VASP 6.6.1, with the potentials In_d, Ga_d_GW, Zn, O and H, at 450 eV, in a periodic amorphous cell of about 72 metal atoms, made self-consistent at the one k-point (¼, ¼, ¼). Each run begins with a rough one in PBEsol, which in a charged cell gives a BRMIX warning, as it starts from neutral atoms. Every run is a single point at a structure that r²SCAN relaxed in our DFT code, in a cell that a learned potential had quenched. A defect's structure is a minimum from a search about one site. It needn't be the lowest there, nor its charge the stable one. The cell has one defect for about 100 O, and a uniform background cancels any charge. Its O are matched to the perfect film's by the least movement, which also names any vacant site, and a distance from the defect is from the nearest of that site and its H. r²SCAN and LAK are meta-GGAs, and HSE06 is a screened hybrid. A hyperfine coupling, as ESR or ENDOR sees it, is between the cell's one unpaired electron and a nucleus, with the atoms at rest, scalar relativity and no spin–orbit coupling. It has an isotropic (Fermi contact) part and a dipolar one, and its principal values include both. The core's polarisation is included for O, and left out for the metals. The nuclear g-factors are 5.586 for ¹H, −0.758 for ¹⁷O, 1.231 for ¹¹⁵In, 1.344 for ⁶⁹Ga and 0.350 for ⁶⁷Zn, from PySCF's table. An atom's spin is that within its own sphere, so the atoms' spins add up to less than one, and H's small sphere holds only about 37% of a neutral H atom's. The spread is the share of the atoms over which the spin lies, by the participation ratio of their spins' sizes. The pattern's standard deviation is that in field of all the ESR lines together, resolved splittings included, from the couplings of all the cell's In, Ga and H, taken as those isotopes, over all directions, at a g of 2 and in a much greater field. It isn't one line's width, and where one nucleus gives most of it, ESR may see separate lines. In, Ga and Zn count as bonded to O within 2.65, 2.35 and 2.5 Å, and to H within 2.45, 2.2 and 2.25, and H to O within 1.3.", "film's_making": "The film is modelled by 8 cubic, periodic and stoichiometric cells of 168 atoms, with no surface and no hydrogen of their own. A learned potential cooled each from a melt, at 10 K/ps from 1,900 to 700 K, at no pressure. r²SCAN relaxed the cells to zero pressure, though a cube keeps a shear stress of about 1 GPa, and aged them: it put a vacancy (neutral, and +2) or a proton at each O, or a hydride beside each metal atom, relaxed, undid that and relaxed again, and kept any form that was over 0.04 eV lower with no O–O or metal–metal bond. A wider search can still find lower ones. A sputtered or ALD film isn't made so, and its structure may differ.", "known_errors": "Such a form is almost never the stable one, and many sites have none. Of about 2,100, 99% lay over the mean of the two neighbouring charges in HSE06, and a neutral H atom by 1.7 to 3.2 eV. In eight small radicals in r²SCAN, each element's largest principal values were on average within 3% of those of PySCF with all electrons. In another, whose spin lies in a p orbital of O, r²SCAN's isotropic part there was 50% too large, and HSE06's 4%. At a Zn with spin in its d shell, the core's term that is left out can exceed the isotropic coupling. In six defects' cells in r²SCAN, four k-points moved the largest isotropic coupling by at most 3%, though in three the gap closed, so a larger cell, which wasn't tried, might not hold the electron so. LAK's and HSE06's values are at r²SCAN's structure, and would differ at their own. No second code has repeated a film.", "lab_check": "Against the largest principal values at ten nuclei, of interstitial Zn in ZnSe, H in CaF₂, muonium in MgO and the radicals ZnH, GaO and InO, HSE06's median miss was 5%, with eight within 30%, which passes our bars of 15% and three quarters. r²SCAN's was 5%, and LAK's 6%. But the only Ga and In among them, in GaO and InO, were 46 and 68% too small in HSE06, 30 and 44% in r²SCAN, and 10 and 12% in LAK. We found no measured coupling of a vacancy, or in a film.", "series": "Hyperfine couplings: oxygen vacancies in amorphous In–Ga–Zn oxide (In:Ga:Zn = 1:3:2)", "cell": {"name": "cell 1, site 112", "atoms_with_no_defect": "In12 Ga36 Zn24 O96", "side_Å": 12.82, "film's_density_g/cm³": 5.48}, "charge": "+1", "metals_about_the_vacant_site_in_the_perfect_film": "Ga2Zn", "atoms_within_4_Å_of_the_defect_or_described_below,_by_their_numbers_in_this_cell,_xyz_in_Å": "the vacant site: 0.00 0.00 0.00; Ga 28: -0.77 0.09 1.64; Ga 26: -1.04 1.07 -1.21; O 162: 0.85 -0.20 2.51; Zn 68: 2.02 -1.81 -0.10; O 73: -0.39 2.70 -0.73; O 112: 0.45 -2.87 -0.01; O 88: -1.63 -1.52 1.90; O 95: 2.39 -0.72 -1.59; O 146: -0.38 0.78 -2.88; O 158: -1.70 1.60 2.11; O 92: -2.04 -1.99 -1.38; O 74: -2.75 1.70 -1.07; Ga 22: -0.53 -3.03 -1.57; Zn 70: -1.71 3.05 0.72; Zn 51: -2.84 -2.15 0.43; Ga 44: -0.46 -0.80 -3.77; Ga 38: 0.93 3.84 -0.23; O 147: 0.31 -2.41 -3.15; In 2: -1.86 2.21 4.17; Ga 41: -2.35 -1.74 3.68", "about_this_form": ["The perfect film here is a lower form of the cell, to which the search for this defect led."], "electrons": "one more than O²⁻, OH⁻, H⁻ and H₂ need", "spin's_spread": {"r²SCAN": 0.048, "LAK": 0.051, "HSE06": 0.043}, "atom_with_the_most_spin_in_its_sphere": {"r²SCAN": "Ga 26", "LAK": "Ga 26", "HSE06": "Ga 26"}, "nuclei,_which_are_any_H_and_the_atoms_with_the_most_spin_or_contact_density": [{"nucleus": "⁶⁹Ga of atom 26", "neighbours": "O at 1.82, 1.82 and 1.83 Å; nearest metal Zn at 2.84 Å", "from_the_defect_Å": 1.92, "in_the_perfect_film": "O at 1.81, 1.82, 1.84 and 1.87 Å; nearest metal Zn at 2.77 Å", "moved_from_there_Å": 0.24, "spin_in_s,_p_and_d": {"r²SCAN": "0.050 0.077 0.011", "LAK": "0.050 0.073 0.010", "HSE06": "0.052 0.080 0.012"}, "isotropic_coupling_MHz": {"r²SCAN": 948, "LAK": 943, "HSE06": 946}, "principal_values_MHz": {"r²SCAN": [892, 897, 1055], "LAK": [884, 890, 1056], "HSE06": [888, 893, 1057]}}, {"nucleus": "⁶⁹Ga of atom 28", "neighbours": "O at 1.83, 1.85 and 1.86 Å; nearest metal Ga at 3.02 Å", "from_the_defect_Å": 1.81, "in_the_perfect_film": "O at 1.83, 1.84, 1.87 and 1.87 Å; nearest metal Ga at 3.01 Å", "moved_from_there_Å": 0.09, "spin_in_s,_p_and_d": {"r²SCAN": "0.044 0.075 0.012", "LAK": "0.042 0.071 0.011", "HSE06": "0.044 0.077 0.013"}, "isotropic_coupling_MHz": {"r²SCAN": 816, "LAK": 798, "HSE06": 808}, "principal_values_MHz": {"r²SCAN": [763, 765, 919], "LAK": [743, 745, 908], "HSE06": [754, 756, 914]}}, {"nucleus": "¹⁷O of atom 73", "neighbours_(and_how_many_O_each_metal_has)": "Ga at 1.81 Å (4 O), Ga at 1.82 Å (3 O), Zn at 1.99 Å (5 O)", "from_the_defect_Å": 2.82, "in_the_perfect_film": "Ga at 1.80 Å (4 O), Ga at 1.84 Å (4 O), Zn at 2.04 Å (5 O)", "moved_from_there_Å": 0.29, "spin_in_s,_p_and_d": {"r²SCAN": "0.004 0.064 0.000", "LAK": "0.004 0.067 0.000", "HSE06": "0.004 0.059 0.000"}, "isotropic_coupling_MHz": {"r²SCAN": -30.8, "LAK": -34.0, "HSE06": -29.3}, "principal_values_MHz": {"r²SCAN": [-17.9, -18.0, -56.4], "LAK": [-21.2, -21.4, -59.5], "HSE06": [-17.1, -17.2, -53.7]}}, {"nucleus": "¹⁷O of atom 74", "neighbours_(and_how_many_O_each_metal_has)": "Ga at 1.79 Å (4 O), Ga at 1.83 Å (3 O), Zn at 2.46 Å (5 O)", "from_the_defect_Å": 3.4, "in_the_perfect_film": "Ga at 1.79 Å (4 O), Ga at 1.87 Å (4 O), Zn at 2.19 Å (5 O)", "moved_from_there_Å": 0.27, "spin_in_s,_p_and_d": {"r²SCAN": "0.002 0.061 0.000", "LAK": "0.003 0.062 0.000", "HSE06": "0.003 0.059 0.000"}, "isotropic_coupling_MHz": {"r²SCAN": -19.7, "HSE06": -17.6}, "principal_values_MHz": {"r²SCAN": [-7.2, -7.6, -44.3], "LAK": [-9.8, -10.3, -45.3], "HSE06": [-5.5, -5.9, -41.5]}}, {"nucleus": "¹¹⁵In of atom 2", "neighbours": "O at 2.05, 2.06, 2.15, 2.20 and 2.33 Å; nearest metal Ga at 3.17 Å", "from_the_defect_Å": 5.07, "in_the_perfect_film": "O at 2.06, 2.07, 2.13, 2.20 and 2.36 Å; nearest metal Ga at 3.18 Å", "moved_from_there_Å": 0.06, "spin_in_s,_p_and_d": {"r²SCAN": "0.002 0.003 0.001", "LAK": "0.002 0.003 0.001", "HSE06": "0.003 0.003 0.001"}, "isotropic_coupling_MHz": {"r²SCAN": 72.8, "LAK": 65.9, "HSE06": 67.3}, "principal_values_MHz": {"r²SCAN": [68.4, 68.9, 81.1], "LAK": [61.5, 61.9, 74.4], "HSE06": [62.9, 63.2, 75.6]}}, {"nucleus": "⁶⁹Ga of atom 41", "neighbours": "O at 1.81, 1.82, 1.89 and 1.93 Å; nearest metal Ga at 2.98 Å", "from_the_defect_Å": 4.7, "in_the_perfect_film": "O at 1.81, 1.82, 1.89 and 1.89 Å; nearest metal Ga at 2.98 Å", "moved_from_there_Å": 0.02, "spin_in_s,_p_and_d": {"r²SCAN": "0.001 0.002 0.001", "LAK": "0.001 0.002 0.001", "HSE06": "0.001 0.002 0.001"}, "isotropic_coupling_MHz": {"r²SCAN": 27.4, "LAK": 24.9, "HSE06": 25.2}, "principal_values_MHz": {"r²SCAN": [25.2, 25.8, 31.2], "LAK": [22.5, 23.0, 29.0], "HSE06": [23.2, 23.7, 28.8]}}], "ESR_pattern's_standard_deviation_mT": {"whole": {"r²SCAN": 50.7, "LAK": 50.0, "HSE06": 50.4}, "without_the_nucleus_that_adds_most": {"r²SCAN": 33.6, "LAK": 32.8, "HSE06": 33.2}}, "run_times": ["r²SCAN single point with spin, and hyperfine couplings, in VASP (167 atoms): 1,549 s on 16 vCPUs (AMD EPYC).", "LAK single point with spin, and hyperfine couplings, in VASP (167 atoms): 2,102 s on 16 vCPUs (AMD EPYC).", "HSE06 single point with spin, and hyperfine couplings, in VASP (167 atoms): 2,277 s on 32 vCPUs (Intel Xeon)."]}